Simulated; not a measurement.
{"formula": "Cu2B2SeS3", "space_group": "C2", "property": "point defect", "of": {"defect": "Ho on Cu's site"}, "method": {"name": "r²SCAN supercell at one k-point, searched from several starting structures in PBEsol, corrected for its size, and set against HSE06's band edges, with the 4f electrons of Ho held in the core, as many as Ho³⁺ has", "program": "VASP 6.6.1, with our DFT code for the band edges and the permittivity, and pydefect 0.10.1 for the correction", "known_error": "This sort of defect wasn't checked systematically, but donors' levels deeper than 0.1 eV were 0.4 eV from measured ones on average, and anion vacancies' 0.6 eV; any level at which the 4f shell of Ho gains or loses an electron is missing, and so is any charge that needs one; formation energies were 0.5 eV off for Schottky and Frenkel pairs, nearly all in halides, and a like calculation of neutral oxygen vacancies was 0.8 eV off."}, "notes": ["Charges from +2 to −4 were calculated, in a supercell of 64 atoms whose images lie 10.2 Å apart. There, at one mean-value k-point, away from Γ, VASP relaxed 32 defect structures with PBEsol, and then, with r²SCAN, the best at each charge that the defect held. A relaxation stops, often at its first step in the second functional, once it is predicted to gain under 4 meV more in the first or 8 meV in the second, and that gain is counted. One that runs out of steps may have up to 50 meV left. The size correction (after Kumagai and Oba) uses a static permittivity of 9.2 to 9.5 by axis.", "The remaining notes are on the crystal's structure and ground state.", "r²SCAN puts Cu's and Ag's filled d levels too high, so such a compound's gap is typically 0.6 to 1.1 eV too narrow, and can close."], "caution": "Some of these results are doubtful; see the notes after them.", "values": {"host_band_gap_eV": 2.57, "stable_charges": [2, 1, 0, -2], "further_charges_may_be_stable": true, "transition_levels": [{"charges": "+2/+1", "above_valence_band_eV": 1.49, "below_conduction_band_eV": 1.08}, {"charges": "+1/0", "above_valence_band_eV": 1.55, "below_conduction_band_eV": 1.02}, {"charges": "0/-2", "above_valence_band_eV": 2.37, "below_conduction_band_eV": 0.2}], "formation_energy_with_fermi_level_at_valence_band_top_eV": {"+2": 2.24, "+1": 3.73, "0": 5.28, "-1": 7.7, "-2": 10.02}, "formation_energy_with_fermi_level_in_mid_gap_eV": 4.81, "growth_for_these_energies": {"favours_the_defect": "most", "chemical_potentials_from_elements_at_0_K_eV": {"Ho": -5.12, "Cu": -0.17}, "in_equilibrium_with": ["the phases into which the crystal would decompose, in its place", "solid BS from our own calculations", "solid CuBS₂ from the Materials Project", "solid Cu₃BSe₄ from Alexandria", "solid Ho₂Se₃ from the Materials Project", "solid CuB₄S₂ from our own calculations"]}, "unpaired_electrons_outside_4f_shells": {"+2": 0, "+1": 1, "0": 0, "-2": 0}, "capture_of_a_carrier": {"charge_before": 1, "captures": "hole", "zero_phonon_line_eV": 1.49, "relaxation_energy_eV": 0.8, "mean_phonon_energy_meV": 28, "huang_rhys_factor": 28.0, "classical_barrier_to_nonradiative_capture_eV": 0.15, "emission_peak_if_radiative_eV": 0.69, "emission_width_at_300_K_eV": 0.5}}, "structure": {"cell": {"a": 10.436, "b": 5.014, "c": 5.116, "beta": 118.37}, "sites": [["Cu", "4c", 0.1335, 0, 0.8728], ["B", "4c", 0.1283, 0.5226, 0.3879], ["Se", "2a", 0, 0.3104, 0], ["S", "2b", 0, 0.7168, 0.5], ["S", "4c", 0.2499, 0.7674, 0.3059]], "relaxed_in": "r²SCAN", "starting_structure": "a calculated one from the Open Quantum Materials Database"}, "ground_state": {"method": "r²SCAN", "program": "our DFT code", "energy_above_hull_meV_per_atom": 21, "magnetic_order": "none"}, "notes_on_the_results": {"notes": ["Aligned by the mean electrostatic potential, HSE06's valence-band top lies 0.67 eV below r²SCAN's, and its conduction-band bottom 0.08 eV above r²SCAN's, whose gap is 1.82 eV with the supercell's settings. Unless it is said below, a deep level stays put while those edges move, so its depth changes by that edge's shift.", "The level (0/−2) takes more than one electron at once, but there the charge −1 lies 0.05 eV higher, so near that a negative U isn't shown.", "At a charge of +2, it has 3 S at 2.51 to 2.54 Å, 2 Se at 2.82 to 3.09 Å, 1 Cu at 2.93 Å and 1 B at 2.98 Å, where Cu had 3 S at 2.25 to 2.28 Å and 1 Se at 2.38 Å, and lies 0.6 Å off the site. At a charge of +1, with one unpaired electron and 40% of the atoms' spin on one B, it has 3 S at 2.43 to 2.58 Å, 1 B at 2.84 Å, 1 Cu at 2.91 Å and 1 Se at 2.99 Å, where Cu had 3 S at 2.25 to 2.28 Å and 1 Se at 2.38 Å, and lies 0.8 Å off the site. At a charge of 0, it has 3 S at 2.47 to 2.67 Å, 1 B at 2.55 Å, 1 Cu at 2.93 Å and 1 Se at 3.06 Å, where Cu had 3 S at 2.25 to 2.28 Å and 1 Se at 2.38 Å, and lies 0.9 Å off the site, and one S atom has moved 1.0 Å away from the defect's site. At a charge of −2, it has 1 B at 2.39 Å, 3 S at 2.52 to 2.62 Å, 2 Cu at 2.86 to 3.05 Å and 1 Se at 2.89 Å, where Cu had 3 S at 2.25 to 2.28 Å and 1 Se at 2.38 Å (of which 1 Se is now 2.93 Å away), and lies 0.8 Å off the site, and 2 B atoms have moved 1.1 Å off their sites. At a charge of −3, with one unpaired electron and 51% of the atoms' spin on one B and one Cu, it has 3 S at 2.60 to 2.69 Å, 1 Se at 2.67 Å, 2 B at 2.77 to 2.80 Å and 3 Cu at 2.86 to 3.16 Å, where Cu had 3 S at 2.25 to 2.28 Å and 1 Se at 2.38 Å, and lies 0.4 Å off the site, and 3 B atoms have moved 1.0 Å off their sites.", "These energies put the crystal 21 meV per atom above its competing phases of other formulas, which is within the functional's error, so it is taken as level with them, which narrows the chemical potentials' range or fixes them.", "At a charge of +1 the defect can capture a hole from the valence-band top, which frees 1.49 eV. The atoms then move, by 7.5 amu^½ Å in mass-weighted distance, and give 0.80 eV to phonons, so the emission peaks at 0.69 eV. By the forces that set off that motion, the phonons' mean energy is 28 meV, and so the Huang–Rhys factor is 28. That makes the band 0.35 eV wide at half its height in the cold, and 0.50 eV at 300 K. The two states' parabolas cross 0.15 eV up, which is the classical barrier to capture without light. Any error in HSE06's gap passes into these energies. Stiff modes rule the phonons' mean energy, so the Huang–Rhys factor is a lower bound. This isn't the light of a transition within Ho's own d or f shells, which wasn't calculated. In our tests in GaN, this method's emission peaks were 0.15 to 0.9 eV too low.", "At a charge of −4 at least one starting structure didn't settle, or rearranged the whole cell, and is left out. The 4f electrons of Ho are held in the core, so any band edge, level or trapping that they would bring is left out. That near the conduction-band bottom, and at so high a charge, (0/−2) may not lie in the gap at all, given the error of the correction for the cell's size.", "At a charge of −3 the last electron lies on the host, is repelled by the defect, and is bound by less than the conduction-band bottom moves from r²SCAN to HSE06, so that charge isn't counted. Whether a charge more negative than −2 is stable isn't known, since that turns on an energy that this method can't give.", "These numbers aren't settled, and are only for information. With the Fermi level at the valence-band top, the formation energy came out at 12.51 eV at a charge of −3 and 15.10 eV at −4. Counted from the valence-band top, the runs put the level (−2/−3) at 2.49 eV.", "The charge +1 is stable by only 0.03 eV, which is within this method's error, so it may not be stable at all. Only the nearest neighbours are listed, so longer bonds may be left out. HSE06 often makes so wide a gap too narrow, by a few tenths of an eV or, in the widest, by over 2 eV, so levels may lie further from one edge or both than is given, and one just inside the true gap may be missed. The edges' error also passes into the formation energies of charged states, and of those with a shallow or localised carrier."]}, "run_times": {"this_property": ["Our DFT code, r²SCAN single point (8 atoms, 75 k-points): 9 s on 4 vCPUs (AMD EPYC).", "Our DFT code, HSE06 single point with band energies (8 atoms, 75 k-points, bands at 3 k-points): 45 s on 16 vCPUs (AMD EPYC).", "Our DFT code, r²SCAN single point with band energies (8 atoms, 180 k-points, bands at 4 k-points): 15 s on 4 vCPUs (AMD EPYC).", "Our DFT code, r²SCAN DFPT Γ-point phonons, permittivity and Born charges with their ground state (8 atoms, 128 k-points, further k-points of its own for the field's response): 28 s on 16 vCPUs (AMD EPYC).", "pydefect, finite-size charge corrections, 33 runs: 2 to 4 s each on 4 vCPUs, summing to 75 s.", "Its runs, timed or not, include those on the perfect crystal, and any on an element, but not those behind its hull of competing phases."]}}